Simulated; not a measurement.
{"formula": "SnS", "space_group": "Cmcm", "property": "surface energy and band edges", "of": {"face": "(0 2 1)", "termination": "Sn, with S at 1.26 Å beneath it as cut"}, "method": {"name": "r²SCAN+rVV10 on a slab, with HSE06 for the band edges that are marked so", "program": "dft", "known_error": "In our tests on ten faces, ionisation energies were on average 0.4 eV off in HSE06 and 0.8 in r²SCAN, and up to 1.1 and 1.7 too low (MgO), and seven faces' affinities 0.3 and 0.4 eV off on average, and up to 0.9 and 1.2; the surface energy is untested."}, "notes": ["Layers, chains or molecules can stay where the learned potential left them, with forces under the limit, so the outer atoms' moves are unsure.", "The cut breaks 6.7 Sn–S (2.88 Å) bonds per nm², for the two new faces together.", "The slab is bare and stoichiometric. A learned potential (PET-OMat) chose its cut and starting positions, from which r²SCAN+rVV10 relaxed it, with its middle held. A reconstruction may have been missed.", "The values leave out spin–orbit coupling."], "caution": "The crystal's structure or ground state is in some doubt; see the notes after the results.", "values": {"surface_energy_J_per_m2": 0.25, "ionisation_energy_eV": 4.83, "electron_affinity_eV": 3.98, "ionisation_energy_hse06_eV": 5.01, "electron_affinity_hse06_eV": 3.7, "gap_at_face_eV": 0.85, "tensile_surface_stress_averaged_over_directions_N_per_m": 0.1, "outer_atoms_move_out_from_slab_middle_A": {"Sn": -0.16}}, "measured": ["Measured on SnS (Pnma): electron affinity 3.65 eV (single crystal, 300 K, XPS and IPES).", "Measured on SnS (Pnma): ionisation energy 4.71 eV (single crystal, 300 K, XPS)."], "structure": {"cell": {"a": 3.718, "b": 11.409, "c": 5.657}, "sites": [["Sn", "4c", 0, 0.1469, 0.25], ["S", "4c", 0, 0.8034, 0.25]], "relaxed_in": "r²SCAN+rVV10", "starting_structure": "a calculated one from the Materials Project", "slab": {"atoms": 24, "thickness_A": 24.1, "surface_cell": {"a": 3.72, "b": 8.25, "gamma": 103.0}}}, "ground_state": {"method": "r²SCAN+rVV10", "program": "dft", "energy_above_hull_meV_per_atom": 112, "magnetic_order": "none"}, "notes_on_the_results": {"notes": ["Another cut of this face gives 0.23 J/m².", "The remaining notes are on the crystal's structure and ground state.", "The crystal lies 112 meV per atom above another structure of this formula, a measured one (COD 8104281) in space group Pnma.", "At its size, the gap in r²SCAN+rVV10 is typically 20 to 40% too narrow, by our tests, and can be under half the real one."]}, "run_times": {"this_property": ["The learned potential PET-OMat, first guess at the structure, which DFT may not use (4 atoms): 12 s on 4 vCPUs (AMD EPYC).", "The learned potential PET-OMat, screening and relaxations of candidate slabs, 3 runs (at most 128 atoms): from 22 s (1 face) to 1.7 min (13 faces) on 16 vCPUs, summing to 2.5 min.", "r²SCAN+rVV10 relaxation in a fixed cell, 10 runs (cell with vacuum): from 6 s (16 atoms, 24 k-points, 2 steps) to 61 s (32 atoms, 12 k-points, 11 steps) on 16 vCPUs, summing to 5.0 min.", "r²SCAN+rVV10 single point, 11 runs: from 8 s (4 atoms, 240 k-points) to 45 s (24 atoms, 10 k-points, cell with vacuum) on 4 vCPUs (Intel Xeon), summing to 3.3 min.", "r²SCAN+rVV10 single point, 8 runs (cell with vacuum): from 7 s (12 atoms, 64 k-points) to 52 s (32 atoms, 24 k-points) on 16 vCPUs (Intel Xeon), summing to 3.1 min.", "r²SCAN+rVV10 single point with band energies, 5 runs (cell with vacuum): from 18 s (16 atoms, 40 k-points, bands at 33 k-points) to 69 s (24 atoms, 32 k-points, bands at 32 k-points) on 16 vCPUs (Intel Xeon), summing to 3.4 min.", "r²SCAN+rVV10 single point with band energies (4 atoms, 144 k-points, bands at 1 k-point): 5 s on 4 vCPUs (Intel Xeon).", "HSE06 single point with band energies (4 atoms, 144 k-points, bands at 3 k-points): 12 s on 16 vCPUs (Intel Xeon).", "HSE06 single point, 5 runs (cell with vacuum): from 19 s (12 atoms, 15 k-points) to 1.7 min (24 atoms, 10 k-points) on 16 vCPUs (Intel Xeon), summing to 3.7 min.", "Together these used 5.0 vCPU-hours.", "These runs were for 5 cuts of its faces together."]}}